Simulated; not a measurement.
{"formula": "Ca2AtBr3", "space_group": "R-3m", "property": "band gap", "method": {"name": "HSE06, without phonons or spin–orbit coupling, but for the values that name the coupling", "program": "dft", "known_error": "We have no test against measurement on compounds of At, and in our tests on ten ionic halides to which it gave 4 to 6 eV, HSE06 was 1.1 to 2.6 eV narrower than the measured band gap."}, "notes": ["The change that spin–orbit coupling makes to the gap is from HSE06 made self-consistent with it.", "The remaining notes are on the crystal's structure and ground state.", "Nearly all the compounds of At from which the hull is built are copies of like elements' compounds, so a missing competing phase is likelier than usual.", "Spin–orbit coupling, left out unless a result names it, is strong in At. In our r²SCAN tests it raised four astatides' formation energies by 0.2 eV per At atom, lowered KAtF₄'s by as much, and narrowed the astatides' gaps by up to 0.9 eV."], "structure": {"cell": {"a": 8.592, "c": 20.07}, "sites": [["Ca", "3a", 0, 0, 0], ["Ca", "9e", 0.5, 0, 0], ["At", "6c", 0, 0, 0.2331], ["Br", "18h", 0.1649, 0.8351, 0.5913]], "relaxed_in": "r²SCAN+rVV10", "starting_structure": "a guess, made by putting other elements into another crystal's structure, with its cell estimated from like compounds, by learned potentials and a fit to DFT's volumes"}, "values": {"band_gap_eV": 4.72, "gap_type": "direct", "valence_top_at": "Γ", "conduction_bottom_at": "Γ", "least_direct_gap_eV": 4.72, "band_gap_with_spin_orbit_eV": 4.01, "least_direct_gap_with_spin_orbit_eV": 4.01}, "ground_state": {"method": "r²SCAN+rVV10", "program": "dft", "energy_above_hull_meV_per_atom": 10, "band_gap_eV": 4.07, "band_gap_with_spin_orbit_eV": 3.42, "magnetic_order": "none"}, "run_times": {"this_property": ["HSE06 single point with band energies (12 atoms, 16 k-points, bands at 2 k-points): 26 s on 16 vCPUs (AMD EPYC).", "HSE06 single point (12 atoms, 2×2×2 k-mesh): 7 s on 16 vCPUs (AMD EPYC).", "HSE06+SOC single point (12 atoms, 2×2×2 k-mesh): 4.7 min on 16 vCPUs (AMD EPYC).", "Together these used 84 vCPU-minutes."]}}